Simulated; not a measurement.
{"formula": "SrV2O(PO4)2", "space_group": "Pnma", "property": "a calculation that gave no result", "of": {"calculation": "magnetocrystalline anisotropy", "settings": {"functional": "r2SCAN", "self-consistent": false}}, "method": {"name": "magnetocrystalline anisotropy, for the crystal as relaxed in r²SCAN+U (U = 1 eV on V)", "program": "dft"}, "notes": ["The remaining notes are on the crystal's structure and ground state.", "In our tests on oxides, the gap in r²SCAN with a U missed measured ones by 0.5 eV on average, and was about as often too wide as too narrow.", "r²SCAN+U can choose the wrong magnetic order, or give one to a crystal that really has none."], "caution": "The crystal's structure or ground state is in some doubt; see the notes after the results.", "structure": {"cell": {"a": 14.227, "b": 6.569, "c": 7.538}, "sites": [["Sr", "4c", 0.2189, 0.25, 0.1227], ["V", "4a", 0, 0, 0], ["V", "4c", 0.1169, 0.25, 0.6551], ["P", "4c", 0.3099, 0.25, 0.6111], ["P", "4c", 0.4386, 0.25, 0.1461], ["O", "4c", 0.0126, 0.25, 0.4975], ["O", "4c", 0.0551, 0.25, 0.8759], ["O", "4c", 0.2339, 0.25, 0.4656], ["O", "4c", 0.2508, 0.25, 0.7822], ["O", "4c", 0.4902, 0.25, 0.3283], ["O", "8d", 0.1262, 0.5638, 0.6393], ["O", "8d", 0.1264, 0.5611, 0.1014]], "relaxed_in": "r²SCAN+U (U = 1 eV on V)", "starting_structure": "a measured one from the Crystallography Open Database"}, "ground_state": {"method": "r²SCAN+U", "program": "dft", "energy_above_hull_meV_per_atom": 0, "magnetic_order": "ferromagnetic", "kind_of_order_is_decided_in_this_method": false}, "notes_on_the_results": {"notes": ["The anisotropy is not settled, since the spins' response to spin–orbit coupling comes out unstable. An unstable response may be the method's fault, or the calculated collinear order may be no minimum.", "The remaining notes are on the crystal's structure and ground state.", "The magnetic order is undecided, since the lowest states are too close to rank with confidence."]}, "run_times": {"this_calculation": ["r²SCAN single point with force-theorem magnetic anisotropy, stopped by an error, 3 runs (56 atoms, 24 k-points, spin-polarised): 3.3 to 7.3 min each on 16 vCPUs (AMD EPYC), summing to 15 min."]}}